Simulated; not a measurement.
{"material": "amorphous SiO₂/largely crystalline HfO₂ with an oxide layer of 50% Ce and 50% Ti", "family": "dipole layers between amorphous silica and largely crystalline hafnia", "design": {"dopant": "Ti", "codopant": "Ce", "share": 50}, "added_cations_1e14_per_cm2": {"Ce": 3.63, "Ti": 3.63}, "method": "Learned potentials made this structure. NEP89 quenched the two films, and PET-MAD relaxed them, and then, with every mass set to 25 u, melted the middle of the stack at 5000 K, held it at 3200 K for 4.5 ps, cooled it to 1400 K in 9 ps and then to 100 K, and relaxed it. r²SCAN at 500 eV (PAW, Γ point, dipole correction) then relaxed it for up to 12 steps, towards 0.12 eV/Å. Atoms tagged 0 stayed where the potentials put them, and those tagged 2 moved as one body. The undoped stacks' and crystalline oxides' values were calculated beforehand in the DFT code, with the same PAW files. A threshold shift is the vacuum step of a blank, which is the same stack with a layer of HfO₂, less this stack's.", "check_against_measurements": "This method missed its check: for six elements, differences between mean shifts were 0.32 V off, where 0.25 was allowed and predicting no change gives 0.44. That supports a large change's direction, and not its size. The other quantities are unchecked. No measured shift was compared for Ce. Measured with Ti alone, in other stacks: about +0.25 V for 1 nm of its oxide (Maeng et al., Applied Physics Letters 96, 082905, 2010).", "limits": "There is no silicon channel, gate metal or fixed charge, and the layer was put at the interface by hand. The potentials have no explicit long-range electrostatics. PET-MAD's energies favour large dipoles more than r²SCAN's do, so it probably exaggerates differences between layers. The slab's free faces can set its gap. The melt's height is fixed by an assumed volume for each oxide, which the added thickness mostly repeats.", "note": "This is one small glass. Its step scatters from glass to glass by 0.6 to 1.2 V, depending on the layer, so only the mean of many is a prediction. A state's shares are as the DFT code divides it among the atoms, and another division would give other shares.", "zero_of_the_shifts": "The blank only adds HfO₂ to HfO₂, which should shift nothing, yet its vacuum step lies 0.26 ± 0.05 V from that of the stack with no layer, for an unknown cause. So the zero of these shifts is unsure by about that much, and those from the blank were mostly more negative than the measured ones.", "threshold_shift_of_all_cells_V": {"mean": -0.348, "standard_error": 0.055, "cells": 124, "mean_from_the_stack_with_no_layer": -0.085}, "r2SCAN": {"vacuum_step_hafnia_less_silica_eV": -2.841, "slab_gap_eV": 0.765, "highest_filled_state_shares": {"Si": 0.03, "O": 0.95, "Hf": 0.0, "Ti": 0.01, "Ce": 0.0}, "lowest_empty_state_shares": {"Si": 0.0, "O": 0.05, "Hf": 0.0, "Ti": 0.0, "Ce": 0.95}, "threshold_shift_V": 1.046, "largest_force_left_eV_per_angstrom": 0.065, "dopants": {"Ce": {"effective_coordination_number": 4.34, "oxygen_bond_angstrom": 2.193, "share_of_its_oxygens_on_Si": 0.44, "share_of_its_oxygens_on_Hf": 0.44}, "Ti": {"effective_coordination_number": 4.59, "oxygen_bond_angstrom": 1.893, "share_of_its_oxygens_on_Si": 0.5, "share_of_its_oxygens_on_Hf": 0.35}}, "Si_O_Si_bridges": 38, "oxygens_on_one_Si": 21, "O_O_bonds": 0}, "structure_from_the_learned_potentials": {"cell_angstrom": [10.5, 10.5, 29.0], "elements": "Si O O Si O O Si O O O O O O O O O O O Si Si O Si O O O O Si Si O O Si O O Si Si O Si O Si Si O O O O Si Si O O O O O O O Si Si O O O Si Si Si O O Si O O O Si O O O Si O O O O Hf O O O O Hf O O O O Hf O O O O O O Hf O Hf O O Hf O O O O Hf Hf Hf Hf Hf O Hf Hf Hf Hf O Hf Hf Hf O Hf O O O O Hf O Hf O O O O O O O O O O Hf O O Hf O Hf O O O O Ti O O Ti O Ce O Ce O Ti O O O Ce O O Ce O O Ti O O", "tags": "001001101000110110010000100110111011001001111000011011011100100101110101111211211112112222121222212212221121211121221122111221112212122211222112111111111111111111111111", "positions_angstrom": [[9.808, 4.388, 5.956], [6.827, 3.411, 7.75], [1.958, 10.34, 12.291], [0.954, 9.727, 6.404], [6.502, 7.398, 5.408], [4.773, 6.508, 9.89], [1.898, 5.701, 9.689], [2.878, 5.903, 8.312], [8.407, 7.634, 9.777], [0.759, 0.532, 5.418], [5.803, 4.938, 5.96], [9.678, 7.114, 7.412], [1.849, 3.04, 16.556], [6.556, 2.03, 9.738], [9.866, 4.404, 7.571], [3.808, 8.63, 9.262], [8.31, 1.894, 11.716], [4.779, 7.23, 7.245], [6.358, 0.833, 6.392], [7.424, 7.925, 11.061], [8.28, 4.0, 5.562], [10.03, 7.358, 5.848], [0.396, 3.266, 5.464], [7.738, 0.859, 7.29], [6.115, 4.378, 10.311], [0.888, 8.255, 5.722], [6.811, 3.658, 6.154], [3.389, 0.746, 12.152], [4.049, 8.183, 12.016], [4.859, 0.7, 7.108], [10.312, 3.905, 9.027], [6.779, 6.544, 11.598], [8.985, 3.31, 9.72], [3.263, 0.778, 7.542], [5.826, 3.375, 9.044], [4.62, 5.314, 12.384], [3.914, 7.117, 8.588], [10.159, 9.804, 7.426], [8.133, 1.989, 10.136], [6.037, 6.415, 6.603], [4.265, 3.652, 8.569], [7.696, 1.878, 14.16], [4.018, 0.653, 13.698], [1.128, 2.975, 9.226], [3.897, 5.237, 13.842], [0.844, 1.93, 6.268], [7.196, 6.24, 7.762], [6.655, 10.052, 5.411], [10.175, 5.834, 5.282], [8.467, 5.417, 18.247], [0.318, 5.339, 9.626], [2.39, 1.992, 6.832], [10.363, 8.555, 13.886], [4.61, 8.983, 10.671], [7.415, 8.677, 5.805], [1.812, 7.157, 10.441], [3.094, 2.203, 11.572], [3.171, 1.14, 9.091], [9.21, 0.554, 7.937], [8.287, 7.394, 8.18], [8.947, 1.805, 13.162], [6.299, 2.237, 5.547], [8.869, 8.301, 5.161], [5.509, 5.661, 11.055], [10.222, 1.77, 7.468], [8.201, 8.636, 12.312], [6.224, 8.866, 10.528], [8.912, 9.31, 13.615], [7.6, 8.695, 7.447], [8.912, 0.668, 9.518], [2.43, 9.941, 7.072], [9.78, 4.429, 18.879], [8.185, 8.238, 18.056], [2.668, 7.984, 19.961], [6.393, 5.468, 20.123], [6.24, 9.006, 23.828], [6.669, 4.187, 18.233], [6.101, 2.649, 19.599], [2.742, 9.009, 23.83], [0.499, 3.229, 18.964], [1.003, 0.121, 18.228], [9.786, 9.397, 18.543], [4.015, 3.796, 14.58], [4.486, 6.603, 21.826], [2.311, 8.72, 14.335], [4.58, 10.176, 18.551], [4.485, 2.605, 23.402], [9.738, 6.567, 23.787], [0.988, 9.328, 22.017], [2.738, 3.754, 23.839], [9.831, 5.382, 20.255], [6.236, 1.312, 23.773], [4.505, 6.496, 14.759], [2.739, 10.443, 22.296], [0.98, 1.358, 21.817], [6.24, 10.444, 22.3], [4.484, 1.353, 21.816], [1.448, 1.153, 14.84], [9.74, 10.447, 22.303], [9.74, 9.011, 23.835], [0.875, 8.099, 17.92], [4.489, 9.326, 22.011], [7.989, 1.356, 21.821], [4.49, 7.859, 23.406], [1.113, 1.467, 19.74], [7.802, 1.469, 19.713], [0.986, 2.605, 23.407], [2.589, 4.023, 18.271], [6.233, 3.754, 23.83], [1.013, 6.836, 19.695], [7.942, 6.871, 19.637], [7.634, 1.18, 15.972], [7.991, 7.86, 23.407], [2.801, 5.53, 16.641], [6.236, 5.194, 22.306], [2.737, 5.195, 22.312], [4.405, 6.636, 19.677], [3.261, 9.96, 16.366], [0.989, 7.862, 23.412], [9.736, 1.315, 23.777], [3.868, 7.522, 17.913], [2.804, 2.655, 19.833], [2.668, 4.618, 10.57], [9.738, 5.197, 22.313], [7.992, 6.606, 21.825], [2.73, 9.32, 18.324], [9.697, 0.385, 20.098], [6.322, 0.174, 20.197], [7.989, 4.08, 22.02], [7.992, 9.328, 22.014], [2.588, 5.412, 20.054], [2.739, 6.566, 23.783], [6.876, 2.726, 16.925], [2.734, 1.312, 23.768], [0.988, 4.081, 22.025], [6.242, 6.564, 23.777], [6.339, 9.306, 17.91], [8.026, 0.237, 18.016], [4.484, 4.077, 22.015], [7.986, 2.608, 23.407], [9.736, 3.756, 23.839], [4.485, 1.417, 19.609], [6.281, 5.482, 16.727], [0.984, 6.608, 21.829], [10.454, 4.667, 15.546], [0.592, 5.423, 18.153], [0.283, 2.753, 15.392], [9.682, 0.273, 13.228], [5.855, 0.162, 16.213], [1.126, 10.156, 13.9], [4.528, 4.998, 18.401], [3.612, 1.956, 15.679], [6.109, 7.871, 19.434], [1.033, 6.263, 15.934], [4.386, 0.006, 11.134], [4.754, 6.312, 16.616], [2.311, 5.757, 13.727], [10.136, 2.777, 13.627], [4.031, 2.399, 17.731], [2.056, 7.534, 12.436], [5.709, 8.087, 16.431], [9.594, 1.832, 16.27], [4.602, 9.209, 14.921], [9.779, 8.023, 20.009], [2.704, 0.155, 20.135], [2.872, 2.868, 9.804], [8.017, 9.66, 14.884], [8.58, 3.24, 19.108]]}, "structure_after_r2SCAN": {"cell_angstrom": [10.5, 10.5, 29.0], "elements": "Si O O Si O O Si O O O O O O O O O O O Si Si O Si O O O O Si Si O O Si O O Si Si O Si O Si Si O O O O Si Si O O O O O O O Si Si O O O Si Si Si O O Si O O O Si O O O Si O O O O Hf O O O O Hf O O O O Hf O O O O O O Hf O Hf O O Hf O O O O Hf Hf Hf Hf Hf O Hf Hf Hf Hf O Hf Hf Hf O Hf O O O O Hf O Hf O O O O O O O O O O Hf O O Hf O Hf O O O O Ti O O Ti O Ce O Ce O Ti O O O Ce O O Ce O O Ti O O", "tags": "001001101000110110010000100110111011001001111000011011011100100101110101111211211112112222121222212212221121211121221122111221112212122211222112111111111111111111111111", "positions_angstrom": [[9.808, 4.388, 5.956], [6.827, 3.411, 7.75], [2.06, 10.312, 12.117], [0.954, 9.727, 6.404], [6.502, 7.398, 5.408], [4.79, 6.518, 9.878], [1.864, 5.691, 9.642], [2.878, 5.903, 8.312], [8.46, 7.602, 9.779], [0.759, 0.532, 5.418], [5.803, 4.938, 5.96], [9.678, 7.114, 7.412], [1.959, 2.948, 16.368], [6.531, 2.008, 9.719], [9.866, 4.404, 7.571], [3.823, 8.637, 9.249], [8.289, 1.837, 11.66], [4.779, 7.23, 7.245], [6.358, 0.833, 6.392], [7.461, 7.899, 11.031], [8.28, 4.0, 5.562], [10.03, 7.358, 5.848], [0.396, 3.266, 5.464], [7.738, 0.859, 7.29], [6.164, 4.378, 10.265], [0.888, 8.255, 5.722], [6.811, 3.658, 6.154], [3.472, 0.75, 12.014], [4.139, 8.238, 11.991], [4.859, 0.7, 7.108], [10.301, 3.898, 9.017], [6.792, 6.538, 11.59], [8.987, 3.278, 9.707], [3.263, 0.778, 7.542], [5.833, 3.361, 9.027], [4.615, 5.28, 12.283], [3.914, 7.117, 8.588], [10.159, 9.804, 7.426], [8.116, 1.961, 10.086], [6.037, 6.415, 6.603], [4.265, 3.652, 8.569], [7.779, 1.733, 14.06], [4.09, 0.592, 13.561], [1.147, 3.007, 9.192], [3.888, 5.158, 13.718], [0.844, 1.93, 6.268], [7.196, 6.24, 7.762], [6.655, 10.052, 5.411], [10.175, 5.834, 5.282], [8.533, 5.301, 18.008], [0.286, 5.338, 9.633], [2.39, 1.992, 6.832], [10.518, 8.442, 13.642], [4.682, 8.998, 10.607], [7.415, 8.677, 5.805], [1.79, 7.191, 10.337], [3.15, 2.235, 11.544], [3.162, 1.151, 9.095], [9.21, 0.554, 7.937], [8.287, 7.394, 8.18], [9.016, 1.714, 13.045], [6.299, 2.237, 5.547], [8.869, 8.301, 5.161], [5.55, 5.652, 11.001], [10.222, 1.77, 7.468], [8.195, 8.616, 12.308], [6.287, 8.847, 10.463], [9.069, 9.227, 13.53], [7.6, 8.695, 7.447], [8.904, 0.636, 9.512], [2.43, 9.941, 7.072], [9.856, 4.328, 18.653], [8.272, 8.11, 17.848], [2.754, 7.889, 19.74], [6.49, 5.368, 19.899], [6.327, 8.908, 23.595], [6.729, 4.08, 18.025], [6.183, 2.559, 19.425], [2.829, 8.911, 23.597], [0.597, 3.153, 18.759], [1.093, 0.023, 17.997], [9.87, 9.29, 18.314], [4.074, 3.738, 14.457], [4.573, 6.505, 21.592], [2.399, 8.64, 14.178], [4.681, 10.094, 18.309], [4.572, 2.508, 23.169], [9.825, 6.469, 23.554], [1.075, 9.23, 21.784], [2.825, 3.656, 23.606], [9.895, 5.298, 20.02], [6.323, 1.215, 23.54], [4.495, 6.456, 14.582], [2.826, 10.345, 22.063], [1.068, 1.26, 21.584], [6.327, 10.346, 22.067], [4.571, 1.255, 21.583], [1.535, 1.082, 14.658], [9.826, 10.349, 22.07], [9.827, 8.913, 23.601], [0.977, 7.997, 17.684], [4.576, 9.228, 21.778], [8.076, 1.259, 21.587], [4.577, 7.762, 23.173], [1.187, 1.368, 19.51], [7.878, 1.369, 19.493], [1.073, 2.507, 23.174], [2.69, 3.926, 18.082], [6.32, 3.656, 23.596], [1.101, 6.742, 19.473], [8.041, 6.753, 19.416], [7.763, 1.033, 15.852], [8.078, 7.762, 23.174], [2.885, 5.454, 16.48], [6.324, 5.096, 22.072], [2.824, 5.097, 22.079], [4.496, 6.557, 19.459], [3.352, 9.893, 16.149], [1.076, 7.764, 23.178], [9.823, 1.217, 23.544], [3.978, 7.457, 17.694], [2.884, 2.544, 19.626], [2.639, 4.659, 10.578], [9.825, 5.099, 22.08], [8.079, 6.508, 21.591], [2.826, 9.243, 18.112], [9.79, 0.284, 19.866], [6.402, 0.077, 19.976], [8.076, 3.982, 21.786], [8.079, 9.23, 21.781], [2.663, 5.318, 19.821], [2.826, 6.468, 23.55], [6.96, 2.548, 16.814], [2.821, 1.214, 23.534], [1.074, 3.983, 21.792], [6.328, 6.466, 23.544], [6.422, 9.163, 17.67], [8.113, 0.096, 17.83], [4.571, 3.979, 21.781], [8.073, 2.51, 23.173], [9.823, 3.658, 23.606], [4.58, 1.32, 19.394], [6.322, 5.307, 16.464], [1.071, 6.51, 21.596], [10.514, 4.574, 15.394], [0.643, 5.342, 17.928], [0.373, 2.671, 15.225], [9.788, 0.193, 13.081], [5.971, -0.002, 15.956], [1.234, 10.104, 13.706], [4.622, 4.917, 18.215], [3.707, 1.844, 15.514], [6.197, 7.764, 19.218], [1.086, 6.176, 15.762], [4.505, 0.04, 11.024], [4.82, 6.202, 16.418], [2.299, 5.65, 13.635], [10.202, 2.702, 13.478], [4.151, 2.347, 17.547], [2.148, 7.454, 12.3], [5.817, 7.946, 16.182], [9.71, 1.765, 16.134], [4.669, 9.073, 14.684], [9.879, 7.934, 19.785], [2.788, 0.054, 19.898], [2.884, 2.895, 9.769], [8.374, 9.557, 14.928], [8.677, 3.138, 18.925]]}, "run_times": ["melt and quench of 2 cells with the learned potential PET-MAD, 64 runs (168 atoms): 2,435 to 5,540 s each on 4 vCPUs (AMD EPYC, Intel Xeon).", "r²SCAN relaxation, 128 runs (168 atoms): 388 to 6,854 s each on 16 vCPUs (AMD EPYC, Intel Xeon).", "HSE06 single point, 3 runs (168 atoms): 588 to 840 s each on 16 vCPUs (AMD EPYC)."]}